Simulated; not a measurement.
{"formula": "C10H10F2O4S2", "space_group": "P-1", "property": "effective masses", "method": {"name": "r²SCAN+rVV10 without spin–orbit coupling or phonons, as the bare bands' conductivity masses, averaged over each edge's carriers at 300 K", "program": "The DFT code and BoltzTraP2 26.3.1"}, "notes": ["A carrier's mass is the harmonic mean over directions.", "The distance to the next band is the least at one k-point, among the states within 0.1 eV of the edge.", "A density-of-states mass gives the effective density of states at 300 K, and can lie under the conductivity mass where a band isn't parabolic.", "Values are capped at 50 mₑ. A heavier mass is only rough, and the interpolation's noise can make it far too light.", "Coordinates of k are in the reciprocal axes of the conventional cell.", "The remaining notes are on the crystal's structure and ground state.", "In a crystal of molecules, the gap in r²SCAN+rVV10 was typically 35 to 45% narrower than by G₀W₀ in our tests."], "values": {"electron_mass_mₑ": 4.7, "electron_masses_by_direction_mₑ": {"at 20° from a": 2.7, "at 20° from the normal to the ac plane": 3.9, "normal to the ab plane": "over 50"}, "electron_density_of_states_mass_mₑ": 3.9, "effective_density_of_conduction_states_at_300_K_per_cm3": 2e+20, "conduction_bottom_at": "zone-boundary point k = (0.5, 0, 0)", "distance_to_the_next_conduction_band_eV": 0.06, "hole_mass_mₑ": 15, "hole_masses_by_direction_mₑ": {"at 2° from a": 5.5, "at 2° from the normal to the ac plane": "over 50", "normal to the ab plane": "over 50"}, "hole_density_of_states_mass_mₑ": 11, "effective_density_of_valence_states_at_300_K_per_cm3": 8.8e+20, "valence_top_at": "near k = (0.43, −0.17, 0.46)", "distance_to_the_next_valence_band_eV": 0.23}, "structure": {"cell": {"a": 5.111, "b": 7.211, "c": 15.193, "alpha": 87.77, "beta": 85.11, "gamma": 79.41}, "sites": [["C", "2i", 0.0332, 0.0616, 0.3078], ["C", "2i", 0.0836, 0.1937, 0.4502], ["C", "2i", 0.1596, 0.6851, 0.5553], ["C", "2i", 0.1467, 0.9184, 0.2399], ["C", "2i", 0.1738, 0.0712, 0.3821], ["C", "2i", 0.2119, 0.816, 0.6927], ["C", "2i", 0.2406, 0.6044, 0.0958], ["C", "2i", 0.2477, 0.5401, 0.1924], ["C", "2i", 0.3094, 0.6884, 0.6271], ["C", "2i", 0.3457, 0.7877, 0.075], ["H", "2i", 0.0394, 0.617, 0.0741], ["H", "2i", 0.2006, 0.1921, 0.5065], ["H", "2i", 0.2319, 0.5877, 0.5026], ["H", "2i", 0.1831, 0.4043, 0.2032], ["H", "2i", 0.3628, 0.8807, 0.2449], ["H", "2i", 0.3543, 0.8235, 0.0044], ["H", "2i", 0.3668, 0.4914, 0.0578], ["H", "2i", 0.4465, 0.5297, 0.2154], ["H", "2i", 0.4998, 0.5953, 0.6324], ["H", "2i", 0.4594, 0.2123, 0.9006], ["O", "2i", 0.0918, 0.6446, 0.3551], ["O", "2i", 0.1408, 0.0233, 0.9039], ["O", "2i", 0.2405, 0.2895, 0.7573], ["O", "2i", 0.2249, 0.156, 0.1079], ["S", "2i", 0.0318, 0.6953, 0.2654], ["S", "2i", 0.1214, 0.9834, 0.1227], ["F", "2i", 0.3616, 0.8237, 0.7607], ["F", "2i", 0.4074, 0.9519, 0.3875]], "relaxed_in": "r²SCAN+rVV10", "starting_structure": "a measured one from the Crystallography Open Database"}, "ground_state": {"method": "r²SCAN+rVV10", "program": "dft", "energy_above_hull_meV_per_atom": 285, "magnetic_order": "none"}, "notes_on_the_results": {"notes": ["Electrons, whose edge lies at the zone-boundary point k = (0.5, 0, 0): 2.66 mₑ at 20° from a, 3.91 at 20° from the normal to the ac plane and 540 normal to the ab plane, with a harmonic mean of 4.74. Their density-of-states mass, with all bands and valleys, is 3.93 mₑ. At the edge's own wavevector, the next band lies 0.16 eV higher. Among the states within 0.1 eV of the edge, that vertical distance falls to about 0.06 eV.", "The valence band comes within 0.02 eV of its top at the zone-boundary point k = (0.5, 0, 0) too.", "Holes, whose edge lies at a point near k = (0.43, −0.17, 0.46): 5.45 mₑ at 2° from a, 52 at 2° from the normal to the ac plane and 17000 normal to the ab plane, with a harmonic mean of 14.8. Their band comes within 0.02 eV of that edge at the zone-boundary point k = (0.5, 0, 0), where the gap counts as direct. Their density-of-states mass, with all bands and valleys, is 10.7 mₑ. At the edge's own wavevector, the next band lies 0.27 eV lower. Among the states within 0.1 eV of the edge, that vertical distance falls to about 0.23 eV.", "The remaining notes are on the crystal's structure and ground state.", "Its volume ends 6% smaller than in the measured structure from which it began. The calculation leaves out thermal and zero-point expansion."], "on_the_method": {"known_error": "We have no test on crystals of molecules or on bands as narrow as its electrons' and holes', whose masses depend strongly on the functional, and whose real carriers often hop as small polarons."}}, "run_times": {"this_property": ["r²SCAN+rVV10 single point with band energies, 5 runs (56 atoms, 24 k-points): from 13 s (bands at 1 k-point) to 82 s (bands at 320 k-points) on 16 vCPUs, summing to 3.8 min.", "BoltzTraP2, band interpolation and Boltzmann transport (56 atoms, 6 bands, 308 irreducible k-points): 3 s on 4 vCPUs (AMD EPYC).", "Together these used 61 vCPU-minutes."]}}